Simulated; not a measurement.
{"formula": "CaCuSi2", "space_group": "P2_1/m", "property": "relaxed structure and formation energy", "method": {"name": "r²SCAN", "program": "dft", "known_error": "On alloys and other crystals with few anions or none in our tests, it missed measured formation enthalpies by 0.05 eV per atom and volumes by 1.5% on average. Its competing phases and elements may have used any of our builds. Put on one zero, their energies agreed within 0.13 meV per atom in nine of ten, but about one magnetic run in fifty ended in another state."}, "notes": ["A learned potential took the relaxation's first steps, and DFT finished it. No distortion of lower symmetry was looked for, except any that an order of spins or orbitals brings, so the crystal may be unstable against one.", "The hull is built from a list of measured and predicted phases of these elements, in the same method. Most of those were relaxed by a learned potential and then loosely by DFT, which in a few left the potential's cell as it was.", "In our tests the cohesive energies of 22 transition metals missed by 0.4 eV per atom on average, and a compound carries its elements' errors in proportion.", "The states at the Fermi level are averaged over about 0.1 eV.", "A label such as Si1 counts that element's sites, in the structure's order.", "The formation energy is relative to fcc Ca, fcc Cu and diamond Si.", "Our list of phases has no other structure of this formula, so none was compared."], "structure": {"cell": {"a": 4.199, "b": 3.847, "c": 8.911, "beta": 101.64}, "sites": [["Ca", "2e", 0.0908, 0.25, 0.208], ["Cu", "2e", 0.3684, 0.25, 0.6543], ["Si", "2e", 0.462, 0.25, 0.9234], ["Si", "2e", 0.8023, 0.25, 0.509]], "relaxed_in": "r²SCAN", "before_relaxation": {"source": "a calculated one from the Alexandria database", "space_group": "P2_1/m", "cell": {"a": 4.209, "b": 3.867, "c": 8.981, "beta": 101.64}, "sites": [["Ca", "2e", 0.0893, 0.25, 0.2073], ["Cu", "2e", 0.3695, 0.25, 0.6554], ["Si", "2e", 0.4644, 0.25, 0.924], ["Si", "2e", 0.8005, 0.25, 0.5094]]}}, "values": {"formation_energy_eV_per_atom": -0.43, "energy_above_hull_meV_per_atom": 34, "cohesive_energy_eV_per_atom": 4.26, "band_gap_eV": 0.0, "states_at_fermi_level_per_eV_per_atom": 0.18, "unenhanced_sommerfeld_coefficient_mJ_per_K2_per_mol_of_atoms": 0.43, "density_g_per_cm3": 3.76, "volume_Å3_per_atom": 17.62, "magnetic_order": "none", "dimensions_of_bonding": 3, "is_polar": false, "nearest_neighbours_Å": {"Si–Si": 2.34, "Cu–Si": 2.35, "Ca–Cu": 3.04}, "neighbours": {"Ca": "4 Cu (2 at 3.04 and 2 at 3.14 Å) and 9 Si at 3.06 to 3.27 Å [1 more Si at 3.59 Å]", "Cu": "5 Si at 2.35 to 2.47 Å and 4 Ca (2 at 3.04 and 2 at 3.14 Å)", "Si1": "2 Si at 2.34 Å, 1 Cu at 2.35 Å and 6 Ca at 3.06 to 3.27 Å", "Si2": "4 Cu (2 at 2.43, 1 at 2.44 and 1 at 2.47 Å), 2 Si at 2.57 Å and 3 Ca (2 at 3.13 and 1 at 3.16 Å) [1 more Ca at 3.59 Å]"}, "shortest_distances_of_other_pairs_Å": {"Cu–Cu": 3.7, "Ca–Ca": 3.85}, "lowest_mixture_of_other_formulas": [{"formula": "Ca2CuSi3", "space_group": "Fmmm", "share_of_atoms": 0.5, "formation_energy_eV_per_atom": -0.568, "structure_is_by_analogy": true}, {"formula": "CaCu2Si2", "space_group": "I4/mmm", "share_of_atoms": 0.417, "formation_energy_eV_per_atom": -0.432, "structure_is_from": "the Materials Project"}, {"formula": "Si", "share_of_atoms": 0.083}], "energy_above_that_mixture_meV_per_atom": 34}, "notes_on_the_results": {"notes": ["The relaxed crystal is itself among the listed phases, one from Alexandria.", "No moments survive from a start with parallel spins."]}, "run_times": {"relaxation_and_ground_state": ["The learned potential PET-MAD, first guess at the structure, which DFT may not use (8 atoms): 16 s on 4 vCPUs (AMD EPYC).", "r²SCAN single point, 3 runs (8 atoms): from 8 s (252 k-points, light settings) to 14 s (252 k-points, spin-polarised, light settings) on 4 vCPUs (AMD EPYC), summing to 33 s.", "r²SCAN single point (8 atoms, 660 k-points): 7 s on 16 vCPUs (AMD EPYC).", "r²SCAN relaxation (8 atoms, 270 k-points, 7 steps): 15 s on 16 vCPUs (AMD EPYC).", "r²SCAN single point with band energies (8 atoms, 320 k-points, bands at 431 k-points): 11 s on 16 vCPUs (AMD EPYC).", "Together these used 12 vCPU-minutes."]}}